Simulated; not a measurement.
{"material": "BaHf₀.₂₅Sn₀.₇₅O₃/La₀.₅Bi₀.₅YO₃ on BaHf₀.₂₅Sn₀.₇₅O₃(001)", "family": "junctions of perovskite oxides", "design": {"substrate": "BaHf0.25Sn0.75O3", "face": "001", "first": "BaHf0.25Sn0.75O3", "second": "La0.5Bi0.5YO3"}, "junction": "BaHf₀.₂₅Sn₀.₇₅O₃/La₀.₅Bi₀.₅YO₃ on BaHf₀.₂₅Sn₀.₇₅O₃(001)", "structure": "perovskite", "substrate": "BaHf₀.₂₅Sn₀.₇₅O₃", "face": "(001)", "method": {"program": "dft", "version": "0.2.0 for most permittivities and relaxations of superlattices", "settings": "PAW at 520 eV. Each layer is relaxed in r²SCAN as a strained bulk crystal. Its band edges are those of a dielectric-dependent hybrid, which is PBE0 with its share of exact exchange set once to the inverse of the layer's electronic permittivity in r²SCAN. r²SCAN adds the shifts from a finer k-mesh and from spin–orbit coupling. The potentials at the atoms of an r²SCAN superlattice line up the two layers, whose middles are held while the interfaces relax, and the barriers are the mean of its two interfaces'."}, "check_against_measurements": {"summary": "The barrier for holes was compared with five measured junctions (Schafranek et al., 2011; Treske et al., 2015; Baniecki et al., 2017; Kim et al., 2019; Hoffmann et al., 2026), which are too few for a verdict. Two of the five are photoemission values that their authors think 0.3 and 0.4 eV too small, and two more junctions were left out since laboratories disagree. Its mean error was 0.58 eV in a value, more than the measured values' mean size of 0.34 eV, and 0.43 eV in a change between two junctions, which beats predicting no change (0.73 eV) only through one of the five. Two barriers calculated as 1.1 eV were measured as 0.16 and 0.30 eV, and one calculated as −0.54 eV as 0.15 eV. HSE06, which hadn't been chosen beforehand, did better on the same five, with 0.37 eV in a value and 0.16 eV in a change. The barrier for electrons did worse than predicting no change, with a mean error of 1.2 eV on six junctions, whose values were derived from valence offsets and gaps, or from tunnelling fits that their authors call underestimates (Kim et al., 2017 and 2019; Cho et al., 2021). Alloys and the gaps are unchecked.", "properties": {"barrier for holes": {"bar": "missed, with too few cases, an error in a change of 0.43 eV, against a bar of 0.35 and 0.73 for predicting no change, and an error in a value of 0.58 eV, against a bar of 0.17", "least_change_taken_as_resolved": "0.75 eV"}}, "failed": {"barrier for electrons": "an error in a change of 0.83 eV, against a bar of 0.13 and 0.27 for predicting no change"}}, "warnings": "An alloy is one small ordered cell, the interfaces are undoped, and the atoms don't vibrate. Whether a layer could be grown, or would relax its strain, separate or take another structure, is untested. Each bulk layer keeps a centre of inversion, so a ferroelectric is calculated unpolarised. The superlattice's free planes can polarise. In five junctions with a titanate, barring their moves in the plane changed the r²SCAN line-up by up to 0.05 eV. Relaxed in the DFT code's r²SCAN, eleven alloys' lattice constants lay from 0.1% below to 0.8% above the interpolated ones, so an alloy's strains can be out by that much. Two B cations in equal amounts are in rock-salt order, whose gap may be far from a random alloy's. The layers share an AO plane at one interface and a BO₂ plane at the other, and the barriers are the mean of the two. Those planes leave no charge even where the cations' valences differ, so any electron gas is left out.", "definitions": "The barrier for electrons is the second layer's conduction edge less the first's, and that for holes is the first's valence edge less the second's. Of the four methods, the last is the result, and the only one that the check against measurements speaks of. The substrate only sets the lattice in the plane. Strain is positive under tension, against a lattice that in an alloy is interpolated linearly between calculated ones.", "barriers_from_the_first_layer_into_the_second_eV": {"r²SCAN": {"electrons": 1.818, "holes": -1.2}, "HSE06": {"electrons": 1.876, "holes": -1.524}, "dielectric-dependent hybrid": {"electrons": 1.826, "holes": -1.63}, "that hybrid with spin–orbit coupling": {"electrons": 1.14, "holes": -1.623}}, "calculated_alignment": "staggered (type II)", "layers": [{"material": "BaHf₀.₂₅Sn₀.₇₅O₃", "is_an_ordered_model_of_an_alloy": true, "strains_along_the_cell_vectors_in_the_plane_percent": [0.0, 0.0], "principal_strains_in_the_plane_percent": [0.0, 0.0], "strain_along_the_growth_percent": -0.05, "mean_bonds_A": {"Hf–O": 2.079, "Sn–O": 2.068}, "mean_B_O_B_angles_degrees": {"in the plane": 180.0, "across the plane": 180.0}, "electronic_permittivity_r2scan": 4.25, "share_of_exact_exchange": 0.235, "orbitals_of_the_edges_r2scan": {"valence": {"O 2p": 1.0}, "conduction": {"O 2s": 0.222, "O 2p": 0.154, "Hf 6s": 0.035, "Sn 5s": 0.514, "Ba 5s": 0.009, "Ba 6s": 0.058}}, "gap_eV": {"r²SCAN": 2.975, "HSE06": 3.933, "dielectric-dependent hybrid": 4.519, "that hybrid with spin–orbit coupling": 4.521}, "structure_before_relaxing_A": {"symbols": ["O", "O", "O", "O", "O", "O", "O", "O", "O", "O", "O", "O", "Hf", "Sn", "Sn", "Sn", "Ba", "Ba", "Ba", "Ba"], "cell": [[5.859, 0.0, 0.0], [0.0, 5.859, 0.0], [0.0, 0.0, 8.285]], "positions": [[1.318275, 1.611225, -0.207147], [4.247775, 1.318275, 0.207147], [1.611225, 4.540725, -0.207147], [4.540725, 4.247775, 0.207147], [0.292919, 0.0, 2.07125], [2.636581, 2.9295, 2.07125], [1.318275, 1.611225, 4.349647], [4.247775, 1.318275, 3.935353], [1.611225, 4.540725, 4.349647], [4.540725, 4.247775, 3.935353], [-0.292919, 0.0, 6.21375], [3.222419, 2.9295, 6.21375], [0.0, 0.0, 0.0], [2.9295, 2.9295, 0.0], [0.0, 0.0, 4.1425], [2.9295, 2.9295, 4.1425], [2.9295, 0.0, 2.07125], [0.0, 2.9295, 2.07125], [2.9295, 0.0, 6.21375], [0.0, 2.9295, 6.21375]]}, "structure_after_relaxing_A": {"symbols": ["O", "O", "O", "O", "O", "O", "O", "O", "O", "O", "O", "O", "Hf", "Sn", "Sn", "Sn", "Ba", "Ba", "Ba", "Ba"], "cell": [[5.859, 0.0, 0.0], [0.0, 5.859, 0.0], [-1.1e-05, 2e-06, 8.281144]], "positions": [[1.469517, 1.469255, 8.281084], [4.389755, 1.469521, 0.000236], [1.469234, 4.389481, 8.280908], [4.389472, 4.389747, 6e-05], [0.000192, -8.1e-05, 2.082282], [2.929261, 2.929639, 2.079553], [1.465377, 1.465555, 4.140646], [4.393444, 1.465384, 4.140292], [1.465545, 4.393618, 4.140851], [4.393612, 4.393447, 4.140497], [5.858797, 8.3e-05, 6.198861], [2.929728, 2.929363, 6.201591], [0.0, -0.0, 0.0], [2.9295, 2.9295, 0.0], [-5e-06, 1e-06, 4.140572], [2.929495, 2.929501, 4.140572], [2.929493, -6.2e-05, 2.086997], [-5e-06, 2.929458, 2.086993], [2.929496, 6.4e-05, 6.194147], [-6e-06, 2.929544, 6.19415]]}}, {"material": "La₀.₅Bi₀.₅YO₃", "is_an_ordered_model_of_an_alloy": true, "strains_along_the_cell_vectors_in_the_plane_percent": [-2.12, -2.12], "principal_strains_in_the_plane_percent": [-2.12, -2.12], "strain_along_the_growth_percent": 2.39, "mean_bonds_A": {"Y–O": 2.258}, "mean_B_O_B_angles_degrees": {"in the plane": 136.7, "across the plane": 138.7}, "electronic_permittivity_r2scan": 4.76, "share_of_exact_exchange": 0.21, "orbitals_of_the_edges_r2scan": {"valence": {"O 2p": 0.82, "La 4f": 0.009, "Bi 6s": 0.151, "Bi 6p": 0.007}, "conduction": {"O 2s": 0.084, "O 2p": 0.168, "Y 5s": 0.028, "Y 4d": 0.164, "La 5d": 0.038, "La 4f": 0.037, "Bi 6p": 0.474}}, "gap_eV": {"r²SCAN": 3.593, "HSE06": 4.285, "dielectric-dependent hybrid": 4.716, "that hybrid with spin–orbit coupling": 4.038}, "structure_before_relaxing_A": {"symbols": ["O", "O", "O", "O", "O", "O", "O", "O", "O", "O", "O", "O", "Y", "Y", "Y", "Y", "La", "Bi", "La", "Bi"], "cell": [[5.859, 0.0, 0.0], [0.0, 5.859, 0.0], [0.0, 0.0, 8.57462]], "positions": [[1.318275, 1.611225, -0.214378], [4.247775, 1.318275, 0.214378], [1.611225, 4.540725, -0.214378], [4.540725, 4.247775, 0.214378], [0.292933, 0.0, 2.143655], [2.636567, 2.9295, 2.143655], [1.318275, 1.611225, 4.501688], [4.247775, 1.318275, 4.072932], [1.611225, 4.540725, 4.501688], [4.540725, 4.247775, 4.072932], [-0.292933, 0.0, 6.430965], [3.222433, 2.9295, 6.430965], [0.0, 0.0, 0.0], [2.9295, 2.9295, 0.0], [0.0, 0.0, 4.28731], [2.9295, 2.9295, 4.28731], [2.9295, 0.0, 2.143655], [0.0, 2.9295, 2.143655], [2.9295, 0.0, 6.430965], [0.0, 2.9295, 6.430965]]}, "structure_after_relaxing_A": {"symbols": ["O", "O", "O", "O", "O", "O", "O", "O", "O", "O", "O", "O", "Y", "Y", "Y", "Y", "La", "Bi", "La", "Bi"], "cell": [[5.859, 0.0, 0.0], [0.0, 5.859, 0.0], [0.0, 0.0, 8.666953]], "positions": [[1.092644, 1.836209, 7.976716], [3.950588, 1.045834, 0.482221], [1.908412, 4.813166, 8.184732], [4.766356, 4.022791, 0.690237], [0.718345, 0.254852, 2.166738], [2.106929, 3.215416, 2.166738], [1.092644, 1.836209, 5.023713], [3.950588, 1.045834, 3.851256], [1.908412, 4.813166, 4.815697], [4.766356, 4.022791, 3.64324], [5.140655, -0.254852, 6.500215], [3.752071, 2.643584, 6.500215], [-0.0, -0.0, -0.0], [2.9295, 2.9295, 0.0], [-0.0, -0.0, 4.333476], [2.9295, 2.9295, 4.333476], [2.98088, -0.251727, 2.166738], [-0.085769, 2.75448, 2.166738], [2.87812, 0.251727, 6.500215], [0.085769, 3.10452, 6.500215]]}}], "superlattice": {"thicknesses_A": {"BaHf₀.₂₅Sn₀.₇₅O₃": 22.8, "La₀.₅Bi₀.₅YO₃": 28.2}, "atoms_held": [1, 3, 6, 8, 11, 14, 17, 20, 23, 26, 29, 31, 34, 36, 39, 42, 45, 48, 51, 53, 56, 59, 63, 66, 70, 73, 76, 79, 82, 85, 89, 92, 95, 98, 102, 105, 108, 111, 115, 118], "structure_before_relaxing_A": {"symbols": ["O", "O", "O", "O", "O", "O", "O", "O", "O", "O", "O", "O", "O", "O", "O", "O", "O", "O", "O", "O", "O", "O", "O", "O", "O", "O", "O", "O", "O", "O", "O", "O", "O", "Hf", "Hf", "Hf", "Sn", "Sn", "Sn", "Sn", "Sn", "Sn", "Sn", "Sn", "Ba", "Ba", "Ba", "Ba", "Ba", "Ba", "Ba", "Ba", "Ba", "Ba", "Ba", "O", "O", "O", "O", "O", "O", "O", "O", "O", "O", "O", "O", "O", "O", "O", "O", "O", "O", "O", "O", "O", "O", "O", "O", "O", "O", "O", "O", "O", "O", "O", "O", "O", "O", "O", "O", "O", "O", "O", "Y", "Y", "Y", "Y", "Y", "Y", "Y", "Y", "Y", "Y", "Y", "Y", "Y", "La", "La", "La", "Bi", "Bi", "Bi", "La", "La", "La", "La", "Bi", "Bi", "Bi"], "cell": [[5.859, 0.0, 0.0], [0.0, 5.859, 0.0], [-3e-05, 6e-06, 50.940743]], "positions": [[1.469498, 1.469258, 50.940683], [1.469517, 1.469255, 8.281084], [1.469506, 1.469257, 16.562228], [4.389744, 1.469523, 8.28138], [4.389733, 1.469525, 16.562524], [1.469215, 4.389484, 50.940507], [1.469234, 4.389481, 8.280908], [1.469223, 4.389483, 16.562052], [4.389461, 4.389749, 8.281204], [4.38945, 4.389751, 16.562348], [0.000192, 5.858919, 2.082282], [0.000181, 5.858921, 10.363426], [0.00017, 5.858923, 18.64457], [2.929261, 2.929639, 2.079553], [2.92925, 2.929641, 10.360697], [2.929239, 2.929643, 18.641841], [1.465377, 1.465555, 4.140646], [1.465366, 1.465557, 12.42179], [1.465355, 1.465559, 20.702934], [4.393444, 1.465384, 4.140292], [4.393433, 1.465386, 12.421436], [4.393422, 1.465388, 20.70258], [1.465545, 4.393618, 4.140851], [1.465534, 4.39362, 12.421995], [1.465523, 4.393622, 20.703139], [4.393612, 4.393447, 4.140497], [4.393601, 4.393449, 12.421641], [4.39359, 4.393451, 20.702785], [5.858797, 8.3e-05, 6.198861], [5.858786, 8.5e-05, 14.480005], [2.929728, 2.929363, 6.201591], [2.929717, 2.929365, 14.482735], [2.929706, 2.929367, 22.763879], [-0.0, -0.0, 0.0], [5.858989, 2e-06, 8.281144], [5.858978, 4e-06, 16.562288], [2.929489, 2.929502, 8.281144], [2.929478, 2.929504, 16.562288], [5.858995, 1e-06, 4.140572], [5.858984, 3e-06, 12.421716], [5.858973, 5e-06, 20.70286], [2.929495, 2.929501, 4.140572], [2.929484, 2.929503, 12.421716], [2.929473, 2.929505, 20.70286], [2.929493, 5.858938, 2.086997], [2.929482, 5.85894, 10.368141], [2.929471, 5.858942, 18.649285], [5.858995, 2.929458, 2.086993], [5.858984, 2.92946, 10.368137], [5.858973, 2.929462, 18.649281], [2.929496, 6.4e-05, 6.194147], [2.929485, 6.6e-05, 14.475291], [5.858994, 2.929544, 6.19415], [5.858983, 2.929546, 14.475294], [5.858972, 2.929548, 22.756438], [1.092614, 1.836214, 24.249647], [1.092614, 1.836214, 32.9166], [1.092614, 1.836214, 41.583553], [3.950558, 1.04584, 25.422105], [3.950558, 1.04584, 34.089058], [3.950558, 1.04584, 42.756011], [3.950588, 1.045834, 0.482221], [1.908382, 4.813172, 24.457663], [1.908382, 4.813172, 33.124616], [1.908382, 4.813172, 41.791569], [4.766326, 4.022796, 25.630121], [4.766326, 4.022796, 34.297074], [4.766326, 4.022796, 42.964027], [4.766356, 4.022791, 0.690237], [0.718315, 0.254858, 27.106622], [0.718315, 0.254858, 35.773575], [0.718315, 0.254858, 44.440528], [2.106899, 3.215422, 27.106622], [2.106899, 3.215422, 35.773575], [2.106899, 3.215422, 44.440528], [1.092614, 1.836215, 29.963597], [1.092614, 1.836215, 38.63055], [1.092614, 1.836215, 47.297503], [3.950558, 1.04584, 28.79114], [3.950558, 1.04584, 37.458093], [3.950558, 1.04584, 46.125046], [1.908382, 4.813172, 29.755581], [1.908382, 4.813172, 38.422534], [1.908382, 4.813172, 47.089487], [4.766326, 4.022796, 28.583124], [4.766326, 4.022796, 37.250077], [4.766326, 4.022796, 45.91703], [5.140625, 5.604154, 22.773146], [5.140625, 5.604154, 31.440099], [5.140625, 5.604154, 40.107052], [5.140625, 5.604154, 48.774005], [3.752041, 2.64359, 31.440099], [3.752041, 2.64359, 40.107052], [3.752041, 2.64359, 48.774005], [5.85897, 6e-06, 24.939884], [5.85897, 6e-06, 33.606837], [5.85897, 6e-06, 42.27379], [2.92947, 2.929506, 24.939884], [2.92947, 2.929506, 33.606837], [2.92947, 2.929506, 42.27379], [2.9295, 2.9295, 0.0], [5.85897, 6e-06, 29.27336], [5.85897, 6e-06, 37.940313], [5.85897, 6e-06, 46.607266], [2.92947, 2.929506, 29.27336], [2.92947, 2.929506, 37.940313], [2.92947, 2.929506, 46.607266], [2.98085, 5.607279, 27.106622], [2.98085, 5.607279, 35.773575], [2.98085, 5.607279, 44.440528], [5.773201, 2.754486, 27.106622], [5.773201, 2.754486, 35.773575], [5.773201, 2.754486, 44.440528], [2.87809, 0.251733, 22.773146], [2.87809, 0.251733, 31.440099], [2.87809, 0.251733, 40.107052], [2.87809, 0.251733, 48.774005], [0.085739, 3.104526, 31.440099], [0.085739, 3.104526, 40.107052], [0.085739, 3.104526, 48.774005]]}, "structure_after_relaxing_A": {"symbols": ["O", "O", "O", "O", "O", "O", "O", "O", "O", "O", "O", "O", "O", "O", "O", "O", "O", "O", "O", "O", "O", "O", "O", "O", "O", "O", "O", "O", "O", "O", "O", "O", "O", "Hf", "Hf", "Hf", "Sn", "Sn", "Sn", "Sn", "Sn", "Sn", "Sn", "Sn", "Ba", "Ba", "Ba", "Ba", "Ba", "Ba", "Ba", "Ba", "Ba", "Ba", "Ba", "O", "O", "O", "O", "O", "O", "O", "O", "O", "O", "O", "O", "O", "O", "O", "O", "O", "O", "O", "O", "O", "O", "O", "O", "O", "O", "O", "O", "O", "O", "O", "O", "O", "O", "O", "O", "O", "O", "O", "Y", "Y", "Y", "Y", "Y", "Y", "Y", "Y", "Y", "Y", "Y", "Y", "Y", "La", "La", "La", "Bi", "Bi", "Bi", "La", "La", "La", "La", "Bi", "Bi", "Bi"], "cell": [[5.859, 0.0, 0.0], [0.0, 5.859, 0.0], [-3e-05, 6e-06, 50.940743]], "positions": [[1.061419, 1.735627, 50.421361], [1.469517, 1.469255, 8.281084], [1.450673, 1.479687, 16.550557], [4.389744, 1.469523, 8.28138], [4.376675, 1.465858, 16.60866], [1.737877, 4.812166, 50.50206], [1.469234, 4.389481, 8.280908], [1.469123, 4.398174, 16.514753], [4.389461, 4.389749, 8.281204], [4.38993, 4.381055, 16.586973], [0.128111, 5.882135, 2.029322], [0.000181, 5.858921, 10.363426], [0.081231, 5.806348, 18.648302], [2.803427, 2.936827, 2.121181], [2.92925, 2.929641, 10.360697], [2.80307, 2.969355, 18.645207], [1.490986, 1.416438, 4.214489], [1.465366, 1.465557, 12.42179], [1.531258, 1.377513, 20.823372], [4.413152, 1.467914, 4.108845], [4.393433, 1.465386, 12.421436], [4.435874, 1.515749, 20.493612], [1.423001, 4.353976, 4.214025], [1.465534, 4.39362, 12.421995], [1.456589, 4.394857, 20.875845], [4.378095, 4.404611, 4.099527], [4.393601, 4.393449, 12.421641], [4.288417, 4.477785, 20.676753], [5.824398, -0.00526, 6.203916], [5.858786, 8.5e-05, 14.480005], [2.964909, 2.927264, 6.20448], [2.929717, 2.929365, 14.482735], [3.113411, 2.659087, 22.713863], [-0.092863, -0.002514, -0.124575], [5.858989, 2e-06, 8.281144], [5.862507, -0.00371, 16.561183], [2.929489, 2.929502, 8.281144], [2.915594, 2.932621, 16.561142], [5.865777, -0.012452, 4.128046], [5.858984, 3e-06, 12.421716], [5.838312, 0.009298, 20.708166], [2.915805, 2.918051, 4.149847], [2.929484, 2.929503, 12.421716], [2.933386, 2.928808, 20.702748], [2.914621, 5.833468, 2.143916], [2.929482, 5.85894, 10.368141], [2.919088, 5.862625, 18.643799], [5.855691, 2.88843, 2.157933], [5.858984, 2.92946, 10.368137], [5.846253, 2.936712, 18.627911], [2.932491, -0.007288, 6.199422], [2.929485, 6.6e-05, 14.475291], [5.854306, 2.9226, 6.201533], [5.858983, 2.929546, 14.475294], [5.870046, 2.996088, 22.748388], [0.891154, 2.00558, 24.870579], [1.092614, 1.836214, 32.9166], [1.100545, 1.838872, 41.580165], [3.881453, 0.953191, 25.096017], [3.950558, 1.04584, 34.089058], [3.98044, 1.07739, 42.788559], [4.043801, 1.026745, 0.077716], [1.912087, 4.828724, 24.310182], [1.908382, 4.813172, 33.124616], [1.921041, 4.827645, 41.801116], [4.733175, 4.032648, 25.537037], [4.766326, 4.022796, 34.297074], [4.757902, 4.045139, 42.969856], [4.880006, 4.023023, 0.062699], [0.743255, 0.209481, 27.125241], [0.718315, 0.254858, 35.773575], [0.742704, 0.267335, 44.441822], [2.136423, 3.280062, 27.118814], [2.106899, 3.215422, 35.773575], [2.087678, 3.227271, 44.428311], [1.114188, 1.825125, 29.961946], [1.092614, 1.836215, 38.63055], [1.162649, 1.785159, 47.397861], [3.941866, 1.051321, 28.747516], [3.950558, 1.04584, 37.458093], [3.972093, 1.048726, 46.146268], [1.874542, 4.782949, 29.806955], [1.908382, 4.813172, 38.422534], [1.933791, 4.82606, 47.088929], [4.698369, 4.099123, 28.495284], [4.766326, 4.022796, 37.250077], [4.763938, 4.042067, 45.919682], [5.483589, 5.910174, 22.716774], [5.13155, 5.606364, 31.441243], [5.140625, 5.604154, 40.107052], [5.256924, 5.648646, 48.796443], [3.768364, 2.641899, 31.43733], [3.752041, 2.64359, 40.107052], [3.704675, 2.683801, 48.704562], [5.935188, -0.006448, 25.000526], [5.85897, 6e-06, 33.606837], [5.870556, 0.009626, 42.27605], [2.86155, 2.906308, 24.96891], [2.92947, 2.929506, 33.606837], [2.924739, 2.935258, 42.27316], [2.968383, 2.974117, -0.082039], [5.854278, -0.011801, 29.276028], [5.85897, 6e-06, 37.940313], [5.901297, 0.022587, 46.589464], [2.972504, 2.951979, 29.27982], [2.92947, 2.929506, 37.940313], [2.889616, 2.924795, 46.583693], [3.058692, 5.607814, 27.08728], [2.98085, 5.607279, 35.773575], [3.006406, 5.610143, 44.450485], [5.870157, 2.731836, 26.97662], [5.773201, 2.754486, 35.773575], [5.746801, 2.77108, 44.438637], [3.029042, 0.128043, 22.734477], [2.870964, 0.257806, 31.439093], [2.87809, 0.251733, 40.107052], [2.867849, 0.273694, 48.758789], [0.115617, 3.103572, 31.42466], [0.085739, 3.104526, 40.107052], [0.006246, 3.125015, 48.902444]]}}, "run_times": ["r²SCAN relaxation of a strained layer in the DFT code, 4 runs (20 atoms): 44 to 84 s each on 16 vCPUs (AMD EPYC, Intel Xeon).", "r²SCAN bands and permittivity of a strained layer in the DFT code, 2 runs (20 atoms): 82 to 206 s each on 16 vCPUs (AMD EPYC, Intel Xeon).", "r²SCAN, HSE06, dielectric-dependent hybrid and spin–orbit levels of a strained layer in the DFT code, 2 runs (20 atoms): 216 to 231 s each on 16 vCPUs (AMD EPYC).", "r²SCAN relaxation of the superlattice (120 atoms): 400 s on 16 vCPUs (Intel Xeon)."]}